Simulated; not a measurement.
{"series": "Knocking F, kicked with any ligands of its own, off Si(110), with one H on each top Si atom, along the normal, after a modification (H replaced by F)", "what_changes": "the coverage, and with it the site", "about": "These values are gathered from the members' own records, and the series may have further members that aren't given here. A pair of members is compared in the methods that have both. The methods disagree on it if two put it in opposite orders, each by more than any stated margin, and it's otherwise too close to tell if one is within that margin. Signs are counted likewise. A percentage is null where the mean size is within the margin. Agreement between methods doesn't show that they're right.", "quantities": [{"quantity": "the least kick that takes it off, in eV", "methods_and_checks": ["Molecular dynamics in r²SCAN in VASP, on few k-points, with each threshold found to within 3%. Where surfaces are compared, each has one site, chosen for its few bonds to the host, and beside a foreign atom if any is. It needn't be the easiest site. A group's atoms all get the same velocity, and the threshold for a recoil of just one of them could be quite different. A sample was searched again in other functionals. Three thresholds in r²SCAN were checked against electron-beam damage. A threshold's largest part is the energy to free an atom, which was checked by 24 elements' cohesive energies, without zero-point or spin–orbit terms. In r²SCAN those are a mean of 0.36 eV (6%) off, and the differences between elements 0.51 eV (25%), of which 94% have the right sign. The three thresholds meet the marks that were set beforehand, but those differences miss theirs, of 20%, so a comparison between elemental solids is rough."], "members": [{"member": "1 in the cell, or 0.8 per nm²: F from atom 82, with 1 bond to Si", "r²SCAN": 6.9}, {"member": "3 in the cell, or 2.4 per nm²: F from atom 74, with 1 bond to Si", "r²SCAN": 6.93}, {"member": "6 in the cell, or 4.8 per nm²: F from atom 49, with 1 bond to Si", "r²SCAN": 7.01}, {"member": "9 in the cell, or 7.2 per nm²: F from atom 73, with 1 bond to Si", "r²SCAN": 7.1}, {"member": "12 in the cell, or 9.6 per nm²: F from atom 72, with 1 bond to Si", "r²SCAN": 7.05}]}, {"quantity": "the frozen removal energy, in eV", "methods_and_checks": ["In VASP, on few k-points. The energy to take the kicked atoms far away with every atom frozen, theirs and the slab's, as single points on the r²SCAN structure. The slab and the free atoms are each neutral, and each the lowest that a few starting spins led to. The other methods start from r²SCAN's electronic states, and only rVV10 has long-range dispersion. Nothing relaxes, so it's more than a desorption energy. It can't be measured."], "members": [{"member": "1 in the cell, or 0.8 per nm²: F from atom 82, with 1 bond to Si", "r²SCAN": 5.8, "r²SCAN+rVV10": 5.85, "PBEsol": 6.17, "RPBE": 5.57, "HSE06": 5.69}, {"member": "3 in the cell, or 2.4 per nm²: F from atom 74, with 1 bond to Si", "r²SCAN": 5.8, "r²SCAN+rVV10": 5.84, "PBEsol": 6.16, "RPBE": 5.56, "HSE06": 5.68}, {"member": "6 in the cell, or 4.8 per nm²: F from atom 49, with 1 bond to Si", "r²SCAN": 5.77, "r²SCAN+rVV10": 5.82, "PBEsol": 6.14, "RPBE": 5.53, "HSE06": 5.66}, {"member": "9 in the cell, or 7.2 per nm²: F from atom 73, with 1 bond to Si", "r²SCAN": 5.66, "r²SCAN+rVV10": 5.71, "PBEsol": 6.02, "RPBE": 5.41, "HSE06": 5.54}, {"member": "12 in the cell, or 9.6 per nm²: F from atom 72, with 1 bond to Si", "r²SCAN": 5.64, "r²SCAN+rVV10": 5.69, "PBEsol": 6.0, "RPBE": 5.4, "HSE06": 5.52}], "agreement": {"margin": 0.1, "all methods": {"on_each_member's_sign": {"agree": 5, "disagree": 0}, "on_each_pair's_order": {"agree": 6, "disagree": 0, "too_close_to_tell": 4}}, "r²SCAN+rVV10 against r²SCAN": {"on_each_member's_sign": {"agree": 5, "disagree": 0}, "on_each_pair's_order": {"agree": 6, "disagree": 0, "too_close_to_tell": 4}, "mean_difference": 0.048, "mean_absolute_difference_as_percent_of_the_mean_size": 0.8, "mean_absolute_difference_in_changes_between_members_as_percent_of_their_mean_size": null}, "PBEsol against r²SCAN": {"on_each_member's_sign": {"agree": 5, "disagree": 0}, "on_each_pair's_order": {"agree": 6, "disagree": 0, "too_close_to_tell": 4}, "mean_difference": 0.364, "mean_absolute_difference_as_percent_of_the_mean_size": 6.3, "mean_absolute_difference_in_changes_between_members_as_percent_of_their_mean_size": null}, "RPBE against r²SCAN": {"on_each_member's_sign": {"agree": 5, "disagree": 0}, "on_each_pair's_order": {"agree": 6, "disagree": 0, "too_close_to_tell": 4}, "mean_difference": -0.24, "mean_absolute_difference_as_percent_of_the_mean_size": 4.2, "mean_absolute_difference_in_changes_between_members_as_percent_of_their_mean_size": null}, "HSE06 against r²SCAN": {"on_each_member's_sign": {"agree": 5, "disagree": 0}, "on_each_pair's_order": {"agree": 6, "disagree": 0, "too_close_to_tell": 4}, "mean_difference": -0.116, "mean_absolute_difference_as_percent_of_the_mean_size": 2.0, "mean_absolute_difference_in_changes_between_members_as_percent_of_their_mean_size": null}}}]}